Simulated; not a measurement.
{"formula": "Sc4BBr2Cl3", "space_group": "C2/m", "property": "relaxed structure and formation energy", "method": {"name": "r²SCAN", "program": "dft", "known_error": "On oxides and halides in our tests, it missed measured formation enthalpies by 0.07 eV per atom and volumes by 1% on average. Its competing phases and elements may have used any of our builds. Put on one zero, their energies agreed within 0.13 meV per atom in nine of ten, but about one magnetic run in fifty ended in another state."}, "notes": ["A learned potential took the relaxation's first steps, and DFT finished it. No distortion of lower symmetry was looked for, except any that an order of spins or orbitals brings, so the crystal may be unstable against one.", "The hull is built from a list of measured and predicted phases of these elements, in the same method. Most of those were relaxed by a learned potential and then loosely by DFT, which in a few left the potential's cell as it was.", "In our tests the cohesive energies of 22 transition metals missed by 0.4 eV per atom on average, and a compound carries its elements' errors in proportion.", "The states at the Fermi level are averaged over about 0.1 eV.", "A label such as Sc1 counts that element's sites, in the structure's order.", "Our list of phases has no other structure of this formula, so none was compared."], "structure": {"cell": {"a": 16.758, "b": 3.604, "c": 7.393, "beta": 102.26}, "sites": [["Sc", "4i", 0.1395, 0, 0.0759], ["Sc", "4i", 0.5003, 0, 0.2129], ["B", "2a", 0, 0, 0], ["Br", "4i", 0.3282, 0, 0.1778], ["Cl", "2c", 0, 0, 0.5], ["Cl", "4i", 0.3409, 0, 0.6729]], "relaxed_in": "r²SCAN", "before_relaxation": {"source": "a calculated one from the Open Quantum Materials Database", "space_group": "C2/m", "cell": {"a": 16.924, "b": 3.61, "c": 7.445, "beta": 101.79}, "sites": [["Sc", "4i", 0.1381, 0, 0.0754], ["Sc", "4i", 0.4995, 0, 0.2117], ["B", "2a", 0, 0, 0], ["Br", "4i", 0.3281, 0, 0.1759], ["Cl", "2c", 0, 0, 0.5], ["Cl", "4i", 0.3431, 0, 0.675]]}}, "values": {"formation_energy_eV_per_atom": -1.762, "energy_above_hull_meV_per_atom": 5, "cohesive_energy_eV_per_atom": 4.65, "band_gap_eV": 0.0, "states_at_fermi_level_per_eV_per_atom": 0.4, "unenhanced_sommerfeld_coefficient_mJ_per_K2_per_mol_of_atoms": 0.94, "density_g_per_cm3": 3.48, "volume_Å3_per_atom": 21.82, "magnetic_order": "none", "dimensions_of_bonding": 3, "is_polar": false, "nearest_neighbours_Å": {"Sc–B": 2.29, "Sc–Cl": 2.56, "Sc–Br": 2.74}, "neighbours": {"Sc1": "1 B at 2.29 Å, 2 Cl at 2.56 Å, 3 Br (2 at 2.74 and 1 at 3.09 Å) and 4 Sc (2 at 3.27 and 2 at 3.34 Å) [ScBCl₂Br₃ octahedron, uneven bonds, angles 80 to 100°]", "Sc2": "2 B at 2.39 Å, 3 Cl (1 at 2.62 and 2 at 2.79 Å), 1 Br at 2.84 Å and 5 Sc (1 at 3.15, 2 at 3.27 and 2 at 3.34 Å) [ScB₂Cl₃Br octahedron, angles 81 to 98°]", "B": "6 Sc (2 at 2.29 and 4 at 2.39 Å)", "Br": "4 Sc (2 at 2.74, 1 at 2.84 and 1 at 3.09 Å)", "Cl1": "4 Sc at 2.79 Å", "Cl2": "3 Sc (2 at 2.56 and 1 at 2.62 Å)"}, "lowest_mixture_of_other_formulas": [{"formula": "Sc4BBrCl4", "space_group": "C2/m", "share_of_atoms": 0.75, "formation_energy_eV_per_atom": -1.836, "structure_is_from": "OQMD"}, {"formula": "Sc4BBr5", "space_group": "C2/m", "share_of_atoms": 0.25, "formation_energy_eV_per_atom": -1.561, "structure_is_from": "OQMD"}], "energy_above_that_mixture_meV_per_atom": 5}, "notes_on_the_results": {"notes": ["Through its 3 Br and 2 Cl, Sc1 shares edges with 4 Sc, and corners with 5 Sc (Sc–Cl/Br–Sc 74 to 171°). Through its 1 Br and 3 Cl, Sc2 shares an edge with 1 Sc, and corners with 9 Sc (Sc–Cl/Br–Sc 74 to 180°). That count leaves out B.", "The formation energy is relative to hcp Sc (ferromagnetic in r²SCAN, unlike the real metal; the moments lower that metal by about 40 meV per Sc atom), α-rhombohedral B, solid Br₂ and Cl₂ molecules.", "No lower state came from starting with parallel or opposed spins."]}, "run_times": {"relaxation_and_ground_state": ["The learned potential PET-MAD, first guess at the structure, which DFT may not use (10 atoms): 11 s on 4 vCPUs (Intel Xeon).", "r²SCAN single point, 9 runs (10 atoms): from 8 s (96 k-points, light settings) to 21 s (96 k-points, spin-polarised, light settings) on 4 vCPUs (AMD EPYC), summing to 2.1 min.", "r²SCAN single point, 3 runs: from 11 s (10 atoms, 450 k-points) to 14 s (20 atoms, 60 k-points, spin-polarised, light settings) on 16 vCPUs (AMD EPYC), summing to 36 s.", "r²SCAN relaxation (10 atoms, 200 k-points, 5 steps): 12 s on 16 vCPUs (AMD EPYC).", "r²SCAN single point with band energies (10 atoms, 240 k-points, bands at 282 k-points): 11 s on 16 vCPUs (AMD EPYC).", "Together these used 25 vCPU-minutes."]}}